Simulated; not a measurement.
{"formula": "Li2(NH3)8Te2", "space_group": "P-1", "property": "orbital make-up of the electronic states", "method": {"name": "r²SCAN+rVV10, with Löwdin's projections of the states", "program": "our DFT code", "known_error": "In our tests on 61 crystals, our DFT code and VASP agreed within 0.05 eV on a centre and 1 point on a share nine times in ten, but another choice of orbitals often changes a share by 10 to 60% of itself, and typically moves a centre by 0.1 eV, or by 0.3 for an early metal's d and 0.7 for a metal's p."}, "notes": ["Our DFT code projects the states on free atoms' orbitals, made orthogonal by Löwdin's method, and our own script averages over energy, so counts and shares are approximate.", "A shell's centre is the mean energy of the middle 80% of its filled states, over all its element's atoms, and its marks are the means around their 10% and 90% points. Its count includes its share of the bonds, so a formally empty shell has one too.", "What a shell has below the lowest energy that is counted, as in the 2s bands of N, O and F, is left out, so its count can be short.", "Energies are from the valence-band top, and states are counted down to −12 eV, or −17 for Te 5s. A shell may have gaps between its marks, so its centre is a mean and needn't be a level. Weight in a distant band can pull a mark far out, and the centre too.", "The shares of the highest filled and the lowest empty state are means over any states that are degenerate with them. Those within 0.3 eV can differ, since a flatter band nearby can outweigh that state.", "The rest of the states lies in shells that aren't named, such as most elements' outer s, or in no orbital, as between the atoms. Most metals' empty p shells aren't projected on, so their neighbours' counts and shares take in part of that weight.", "These states are calculated without spin–orbit coupling, which would split Te 5p.", "The remaining notes are on the crystal's structure and ground state.", "With spin–orbit coupling a gap in r²SCAN+rVV10 is usually too narrow, so it needn't be nearer the real one than the gap without."], "caution": "The crystal's structure or ground state is in some doubt; see the notes after the results.", "structure": {"cell": {"a": 6.648, "b": 7.193, "c": 8.372, "alpha": 77.09, "beta": 66.33, "gamma": 86.26}, "sites": [["Li", "2i", 0.2021, 0.419, 0.2074], ["N", "2i", 0.0469, 0.6879, 0.5522], ["N", "2i", 0.092, 0.6607, 0.0799], ["N", "2i", 0.2631, 0.1674, 0.1141], ["N", "2i", 0.4713, 0.4829, 0.2519], ["H", "2i", 0.0284, 0.7274, 0.1847], ["H", "2i", -0.0392, 0.6382, 0.0525], ["H", "2i", 0.0355, 0.2285, 0.5166], ["H", "2i", 0.1146, 0.0959, 0.1716], ["H", "2i", 0.1434, 0.6033, 0.4708], ["H", "2i", 0.1516, 0.7781, 0.5623], ["H", "2i", 0.1874, 0.7622, -0.027], ["H", "2i", 0.3359, 0.1439, 0.9878], ["H", "2i", 0.356, 0.0969, 0.1801], ["H", "2i", 0.3941, 0.5303, 0.8589], ["H", "2i", 0.4972, 0.6059, 0.2836], ["H", "2i", 0.4767, 0.3738, 0.3521], ["Te", "2i", 0.3546, 0.0573, 0.6528]], "relaxed_in": "r²SCAN+rVV10", "starting_structure": "a measured one from the Crystallography Open Database"}, "values": {"filled_shells": {"N 2p": {"electrons_per_atom": 4.4, "centre_eV": -6.05, "lower_mark_eV": -8.2, "upper_mark_eV": -3.1}, "H 1s": {"electrons_per_atom": 0.5, "centre_eV": -7.71, "lower_mark_eV": -8.4, "upper_mark_eV": -6.4}, "Te 5s": {"electrons_per_atom": 1.9, "centre_eV": -9.97, "lower_mark_eV": -11.2, "upper_mark_eV": -7.6}, "Te 5p": {"electrons_per_atom": 4.7, "centre_eV": -1.18, "lower_mark_eV": -3.3, "upper_mark_eV": 0.0}}, "shares_within_0.3_eV_of_the_valence_band_top_percent": {"Te 5p": 89, "N 2p": 5, "H 1s": 3, "the rest": 2}, "shares_within_0.3_eV_of_the_conduction_band_bottom_percent": {"Te 5p": 70, "H 1s": 9, "Te 5s": 6, "N 2p": 5, "the rest": 10}, "shares_of_the_highest_filled_state_percent": {"Te 5p": 91, "N 2p": 4, "H 1s": 2, "the rest": 2}, "shares_of_the_lowest_empty_state_percent": {"Te 5p": 62, "H 1s": 12, "Te 5s": 7, "N 2p": 4, "the rest": 15}}, "ground_state": {"method": "r²SCAN+rVV10", "program": "our DFT code", "energy_above_hull_meV_per_atom": 0, "magnetic_order": "none"}, "notes_on_the_results": {"notes": ["The remaining notes are on the crystal's structure and ground state.", "In our tests on crystals of molecules, so narrow a gap in r²SCAN+rVV10 was typically 25 to 40% narrower than HSE06's, which may itself be too narrow."]}, "run_times": {"this_property": ["Our DFT code, r²SCAN+rVV10 single point with density of states (36 atoms, 4×4×4 k-mesh, 576-point k-mesh for the density of states): 48 s on 16 vCPUs (AMD EPYC)."]}}